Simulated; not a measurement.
{"formula": "CaPbZnCl6", "space_group": "P-31c", "property": "orbital make-up of the electronic states", "method": {"name": "r²SCAN+rVV10, with Löwdin's projections of the states", "program": "our DFT code", "known_error": "In our tests on 61 crystals, our DFT code and VASP agreed within 0.05 eV on a centre and 1 point on a share nine times in ten, but another choice of orbitals often changes a share by 10 to 60% of itself, and typically moves a centre by 0.1 eV, or by 0.3 for an early metal's d and 0.7 for a metal's p."}, "notes": ["Our DFT code projects the states on free atoms' orbitals, made orthogonal by Löwdin's method, and our own script averages over energy, so counts and shares are approximate.", "A shell's centre is the mean energy of the middle 80% of its filled states, over all its element's atoms, and its marks are the means around their 10% and 90% points. Its count includes its share of the bonds, so a formally empty shell has one too.", "In our tests against measurement (in arXiv:1505.05245 and arXiv:2007.11150), r²SCAN put the d states of Zn and Cd 1.6 to 3.2 eV too high.", "Energies are from the valence-band top, and states are counted down to −17 eV. A shell may have gaps between its marks, so its centre is a mean and needn't be a level. Weight in a distant band can pull a mark far out, and the centre too.", "The shares of the highest filled and the lowest empty state are means over any states that are degenerate with them. Those within 0.3 eV can differ, since a flatter band nearby can outweigh that state.", "The empty d shell of Ca is projected on for the shares, and not for the counts.", "The d shell of Ca is wide enough to take in part of the neighbours' states, so its weight in the filled states can be too high.", "These states are calculated without spin–orbit coupling, which would split Pb 6p.", "The remaining notes are on the crystal's structure and ground state.", "Without spin–orbit coupling, the gap in r²SCAN+rVV10 of a halide of Tl or Pb is typically about 10% too narrow.", "With spin–orbit coupling a gap in r²SCAN+rVV10 is usually too narrow, so it needn't be nearer the real one than the gap without."], "caution": "Some of these results are doubtful; see the notes after them.", "structure": {"cell": {"a": 6.698, "c": 12.157}, "sites": [["Ca", "2c", "1/3", "2/3", 0.25], ["Pb", "2b", 0, 0, 0], ["Zn", "2d", "2/3", "1/3", 0.25], ["Cl", "12i", 0.0287, 0.3728, 0.6322]], "relaxed_in": "r²SCAN+rVV10", "starting_structure": "a calculated one from the Alexandria database"}, "values": {"filled_shells": {"Pb 6s": {"electrons_per_atom": 2.0, "centre_eV": -5.86, "lower_mark_eV": -7.5, "upper_mark_eV": -0.4}, "Pb 6p": {"electrons_per_atom": 1.2, "centre_eV": null, "lower_mark_eV": null, "upper_mark_eV": -1.6}, "Zn 3d": {"electrons_per_atom": 10.0, "centre_eV": -5.26, "lower_mark_eV": -5.4, "upper_mark_eV": -4.4}, "Cl 3p": {"electrons_per_atom": 5.6, "centre_eV": -1.77, "lower_mark_eV": -3.5, "upper_mark_eV": -0.7}}, "shares_within_0.3_eV_of_the_valence_band_top_percent": {"Cl 3p": 78, "Pb 6s": 16, "Zn 3d": 2, "Ca 3d": 1, "the rest": 1}, "shares_within_0.3_eV_of_the_conduction_band_bottom_percent": {"Pb 6p": 45, "Cl 3p": 11, "Ca 3d": 4, "the rest": 40}, "shares_of_the_highest_filled_state_percent": {"Cl 3p": 78, "Pb 6s": 18, "Zn 3d": 4, "the rest": 1}, "shares_of_the_lowest_empty_state_percent": {"Pb 6p": 46, "Cl 3p": 10, "Ca 3d": 3, "the rest": 41}}, "ground_state": {"method": "r²SCAN+rVV10", "program": "our DFT code", "energy_above_hull_meV_per_atom": 49, "magnetic_order": "none"}, "notes_on_the_results": {"notes": ["Part of Pb 6p lies far down, among the s bands, which pull its lower mark down to −14.1 eV, and can pull its centre too, which comes out at −4.55 eV, so neither is given as a value.", "The rest of the states lies in shells that aren't named, such as most elements' outer s, or in no orbital, as between the atoms. At the conduction-band bottom it is so large that the named shells are a poor description. Most metals' empty p shells aren't projected on, so their neighbours' counts and shares take in part of that weight."]}, "run_times": {"this_property": ["Our DFT code, r²SCAN+rVV10 single point with density of states, 2 runs (18 atoms, 75 k-points, 500-point k-mesh for the density of states): 29 to 31 s each on 16 vCPUs (Intel Xeon).", "Of these, the runs added for the analysis of the shells (methods run: r²SCAN+rVV10) used 8.3 vCPU-minutes.", "Of these, the runs added for the analysis of the band edges (methods run: r²SCAN+rVV10) used 7.7 vCPU-minutes.", "A calculation may also rest on runs that weren't added for it."]}}